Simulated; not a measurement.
{"series": "on several surfaces: first SiMe₂Cl₂ binds at X–H and loses Cl as HCl; and in this step H₂O replaces the grafted group's Cl with OH, releasing HCl", "what_changes": "the surface", "about": "These values are gathered from the members' own records, and the series may have further members that aren't given here. A pair of members is compared in the methods that have both. The methods disagree on it if two put it in opposite orders, each by more than any stated margin, and it's otherwise too close to tell if one is within that margin. Signs are counted likewise. A percentage is null where the mean size is within the margin. Agreement between methods doesn't show that they're right.", "quantities": [{"quantity": "the barrier from the lowest earlier minimum on the surface to the saddle, in eV", "methods_and_checks": ["Plane-wave PAW DFT on slabs in VASP 6.6.1, with no zero-point terms. A learned potential proposed the structures, r²SCAN+rVV10 converged them, and any other method is a single point on those. This sort of step missed our check against measurements. Against 4 measured apparent activation energies, of silanes with silica's OH and of water with Al–CH₃, with zero-point terms added, r²SCAN+rVV10 was off by 0.27 eV on average (31% of their mean size), and too low in 2. On the same structures the error was 0.26 eV (30%) in HSE06-D3(BJ), 0.28 eV (33%) in rev-vdW-DF2, 0.48 eV (56%) in RPBE. Of 5 differences over 0.3 eV between those cases, r²SCAN+rVV10 had the right sign in 3, and was off by 0.45 eV (55%) on average. One reference was measured in supercritical CO₂, and one is our slope through two measured rates. No barrier of a metal precursor, or on a nitride, was checked. As a rough test of energies, one molecule's ligand exchanges in r²SCAN+rVV10 released this share of a whole cycle's measured heat, which includes the film's condensation: 72% for Al₂O₃. These checks, and any counts of repeated searches, are from calculations in our DFT code, another code. On our DFT code's structures for 81 cases, VASP's barriers and energies differed from that code's by a mean 0.016 eV in r²SCAN+rVV10 (1.4% of their mean size), by 0.009 eV or less in HSE06-D3(BJ) and RPBE (under 1%), and by 0.031 eV in rev-vdW-DF2 (3%). In the 38 quickest of 64 cases that were repeated whole, r²SCAN+rVV10's values differed by a median 0.013 eV (1%). But three of those searches ended with another path or site, and had values up to fourfold, or 1.5 eV, apart. RPBE has no dispersion term, so can put a state that dispersion binds, as it does a large adsorbed molecule, far too high. The methods' agreement is therefore also counted without it. A value “on a cluster” is a hybrid's on the slab, corrected to the named method on a cluster that is cut from it, and so isn't independent of that hybrid's."], "members": [{"member": "amorphous SiO₂ with 4.1 OH per nm²", "note": "It lies at whichever site of one amorphous patch its own search chose, so a difference from another member can be that of their sites.", "r²SCAN+rVV10": 0.91, "CCSD(T) on a cluster": 1.02, "HSE06-D3(BJ)": 1.0, "rev-vdW-DF2": 0.92, "RPBE": 1.21, "ωB97M-V on a cluster": 0.96}, {"member": "α-cristobalite SiO₂(101) with 4.9 single silanols per nm²", "note": "Its own record lists a doubt.", "r²SCAN+rVV10": 1.01, "CCSD(T) on a cluster": 1.14, "HSE06-D3(BJ)": 1.11, "rev-vdW-DF2": 1.02, "RPBE": 1.26, "ωB97M-V on a cluster": 1.09}], "agreement": {"margin": 0.03, "all methods but CCSD(T) on a cluster and RPBE and ωB97M-V on a cluster": {"on_each_member's_sign": {"agree": 2, "disagree": 0}, "on_each_pair's_order": {"agree": 1, "disagree": 0}}, "all methods": {"on_each_member's_sign": {"agree": 2, "disagree": 0}, "on_each_pair's_order": {"agree": 1, "disagree": 0}}, "HSE06-D3(BJ) against r²SCAN+rVV10": {"on_each_member's_sign": {"agree": 2, "disagree": 0}, "on_each_pair's_order": {"agree": 1, "disagree": 0}, "mean_difference": 0.095, "mean_absolute_difference_as_percent_of_the_mean_size": 9.9, "mean_absolute_difference_in_changes_between_members_as_percent_of_their_mean_size": 10.0}, "rev-vdW-DF2 against r²SCAN+rVV10": {"on_each_member's_sign": {"agree": 2, "disagree": 0}, "on_each_pair's_order": {"agree": 1, "disagree": 0}, "mean_difference": 0.01, "mean_absolute_difference_as_percent_of_the_mean_size": 1.0, "mean_absolute_difference_in_changes_between_members_as_percent_of_their_mean_size": 0.0}, "CCSD(T) on a cluster against r²SCAN+rVV10": {"on_each_member's_sign": {"agree": 2, "disagree": 0}, "on_each_pair's_order": {"agree": 1, "disagree": 0}, "mean_difference": 0.12, "mean_absolute_difference_as_percent_of_the_mean_size": 12.5, "mean_absolute_difference_in_changes_between_members_as_percent_of_their_mean_size": 20.0}, "RPBE against r²SCAN+rVV10": {"on_each_member's_sign": {"agree": 2, "disagree": 0}, "on_each_pair's_order": {"agree": 1, "disagree": 0}, "mean_difference": 0.275, "mean_absolute_difference_as_percent_of_the_mean_size": 28.6, "mean_absolute_difference_in_changes_between_members_as_percent_of_their_mean_size": 50.0}, "ωB97M-V on a cluster against r²SCAN+rVV10": {"on_each_member's_sign": {"agree": 2, "disagree": 0}, "on_each_pair's_order": {"agree": 1, "disagree": 0}, "mean_difference": 0.065, "mean_absolute_difference_as_percent_of_the_mean_size": 6.8, "mean_absolute_difference_in_changes_between_members_as_percent_of_their_mean_size": 30.0}}}, {"quantity": "the largest rise on the whole way from the reactants to the products, any desorption included, in eV", "methods_and_checks": ["Plane-wave PAW DFT on slabs in VASP 6.6.1, with no zero-point terms. A learned potential proposed the structures, r²SCAN+rVV10 converged them, and any other method is a single point on those. This sort of step missed our check against measurements. Against 4 measured apparent activation energies, of silanes with silica's OH and of water with Al–CH₃, with zero-point terms added, r²SCAN+rVV10 was off by 0.27 eV on average (31% of their mean size), and too low in 2. On the same structures the error was 0.26 eV (30%) in HSE06-D3(BJ), 0.28 eV (33%) in rev-vdW-DF2, 0.48 eV (56%) in RPBE. Of 5 differences over 0.3 eV between those cases, r²SCAN+rVV10 had the right sign in 3, and was off by 0.45 eV (55%) on average. One reference was measured in supercritical CO₂, and one is our slope through two measured rates. No barrier of a metal precursor, or on a nitride, was checked. As a rough test of energies, one molecule's ligand exchanges in r²SCAN+rVV10 released this share of a whole cycle's measured heat, which includes the film's condensation: 72% for Al₂O₃. These checks, and any counts of repeated searches, are from calculations in our DFT code, another code. On our DFT code's structures for 81 cases, VASP's barriers and energies differed from that code's by a mean 0.016 eV in r²SCAN+rVV10 (1.4% of their mean size), by 0.009 eV or less in HSE06-D3(BJ) and RPBE (under 1%), and by 0.031 eV in rev-vdW-DF2 (3%). In the 38 quickest of 64 cases that were repeated whole, r²SCAN+rVV10's values differed by a median 0.013 eV (1%). But three of those searches ended with another path or site, and had values up to fourfold, or 1.5 eV, apart. RPBE has no dispersion term, so can put a state that dispersion binds, as it does a large adsorbed molecule, far too high. The methods' agreement is therefore also counted without it. A value “on a cluster” is a hybrid's on the slab, corrected to the named method on a cluster that is cut from it, and so isn't independent of that hybrid's."], "members": [{"member": "amorphous SiO₂ with 4.1 OH per nm²", "note": "It lies at whichever site of one amorphous patch its own search chose, so a difference from another member can be that of their sites.", "r²SCAN+rVV10": 0.91, "CCSD(T) on a cluster": 1.02, "HSE06-D3(BJ)": 1.0, "rev-vdW-DF2": 0.92, "RPBE": 1.21, "ωB97M-V on a cluster": 0.96}, {"member": "α-cristobalite SiO₂(101) with 4.9 single silanols per nm²", "note": "Its own record lists a doubt.", "r²SCAN+rVV10": 1.01, "CCSD(T) on a cluster": 1.14, "HSE06-D3(BJ)": 1.11, "rev-vdW-DF2": 1.02, "RPBE": 1.26, "ωB97M-V on a cluster": 1.09}], "agreement": {"margin": 0.03, "all methods but CCSD(T) on a cluster and RPBE and ωB97M-V on a cluster": {"on_each_member's_sign": {"agree": 2, "disagree": 0}, "on_each_pair's_order": {"agree": 1, "disagree": 0}}, "all methods": {"on_each_member's_sign": {"agree": 2, "disagree": 0}, "on_each_pair's_order": {"agree": 1, "disagree": 0}}, "HSE06-D3(BJ) against r²SCAN+rVV10": {"on_each_member's_sign": {"agree": 2, "disagree": 0}, "on_each_pair's_order": {"agree": 1, "disagree": 0}, "mean_difference": 0.095, "mean_absolute_difference_as_percent_of_the_mean_size": 9.9, "mean_absolute_difference_in_changes_between_members_as_percent_of_their_mean_size": 10.0}, "rev-vdW-DF2 against r²SCAN+rVV10": {"on_each_member's_sign": {"agree": 2, "disagree": 0}, "on_each_pair's_order": {"agree": 1, "disagree": 0}, "mean_difference": 0.01, "mean_absolute_difference_as_percent_of_the_mean_size": 1.0, "mean_absolute_difference_in_changes_between_members_as_percent_of_their_mean_size": 0.0}, "CCSD(T) on a cluster against r²SCAN+rVV10": {"on_each_member's_sign": {"agree": 2, "disagree": 0}, "on_each_pair's_order": {"agree": 1, "disagree": 0}, "mean_difference": 0.12, "mean_absolute_difference_as_percent_of_the_mean_size": 12.5, "mean_absolute_difference_in_changes_between_members_as_percent_of_their_mean_size": 20.0}, "RPBE against r²SCAN+rVV10": {"on_each_member's_sign": {"agree": 2, "disagree": 0}, "on_each_pair's_order": {"agree": 1, "disagree": 0}, "mean_difference": 0.275, "mean_absolute_difference_as_percent_of_the_mean_size": 28.6, "mean_absolute_difference_in_changes_between_members_as_percent_of_their_mean_size": 50.0}, "ωB97M-V on a cluster against r²SCAN+rVV10": {"on_each_member's_sign": {"agree": 2, "disagree": 0}, "on_each_pair's_order": {"agree": 1, "disagree": 0}, "mean_difference": 0.065, "mean_absolute_difference_as_percent_of_the_mean_size": 6.8, "mean_absolute_difference_in_changes_between_members_as_percent_of_their_mean_size": 30.0}}}, {"quantity": "the saddle's energy from the gas, in eV", "methods_and_checks": ["Plane-wave PAW DFT on slabs in VASP 6.6.1, with no zero-point terms. A learned potential proposed the structures, r²SCAN+rVV10 converged them, and any other method is a single point on those. This sort of step missed our check against measurements. Against 4 measured apparent activation energies, of silanes with silica's OH and of water with Al–CH₃, with zero-point terms added, r²SCAN+rVV10 was off by 0.27 eV on average (31% of their mean size), and too low in 2. On the same structures the error was 0.26 eV (30%) in HSE06-D3(BJ), 0.28 eV (33%) in rev-vdW-DF2, 0.48 eV (56%) in RPBE. Of 5 differences over 0.3 eV between those cases, r²SCAN+rVV10 had the right sign in 3, and was off by 0.45 eV (55%) on average. One reference was measured in supercritical CO₂, and one is our slope through two measured rates. No barrier of a metal precursor, or on a nitride, was checked. As a rough test of energies, one molecule's ligand exchanges in r²SCAN+rVV10 released this share of a whole cycle's measured heat, which includes the film's condensation: 72% for Al₂O₃. These checks, and any counts of repeated searches, are from calculations in our DFT code, another code. On our DFT code's structures for 81 cases, VASP's barriers and energies differed from that code's by a mean 0.016 eV in r²SCAN+rVV10 (1.4% of their mean size), by 0.009 eV or less in HSE06-D3(BJ) and RPBE (under 1%), and by 0.031 eV in rev-vdW-DF2 (3%). In the 38 quickest of 64 cases that were repeated whole, r²SCAN+rVV10's values differed by a median 0.013 eV (1%). But three of those searches ended with another path or site, and had values up to fourfold, or 1.5 eV, apart. RPBE has no dispersion term, so can put a state that dispersion binds, as it does a large adsorbed molecule, far too high. The methods' agreement is therefore also counted without it. A value “on a cluster” is a hybrid's on the slab, corrected to the named method on a cluster that is cut from it, and so isn't independent of that hybrid's."], "members": [{"member": "amorphous SiO₂ with 4.1 OH per nm²", "note": "It lies at whichever site of one amorphous patch its own search chose, so a difference from another member can be that of their sites.", "r²SCAN+rVV10": 0.39, "CCSD(T) on a cluster": 0.56, "HSE06-D3(BJ)": 0.51, "rev-vdW-DF2": 0.44, "RPBE": 0.96, "ωB97M-V on a cluster": 0.48}, {"member": "α-cristobalite SiO₂(101) with 4.9 single silanols per nm²", "note": "Its own record lists a doubt.", "r²SCAN+rVV10": 0.26, "CCSD(T) on a cluster": 0.44, "HSE06-D3(BJ)": 0.38, "rev-vdW-DF2": 0.31, "RPBE": 0.92, "ωB97M-V on a cluster": 0.37}], "agreement": {"margin": 0.03, "all methods but CCSD(T) on a cluster and RPBE and ωB97M-V on a cluster": {"on_each_member's_sign": {"agree": 2, "disagree": 0}, "on_each_pair's_order": {"agree": 1, "disagree": 0}}, "all methods": {"on_each_member's_sign": {"agree": 2, "disagree": 0}, "on_each_pair's_order": {"agree": 1, "disagree": 0}}, "HSE06-D3(BJ) against r²SCAN+rVV10": {"on_each_member's_sign": {"agree": 2, "disagree": 0}, "on_each_pair's_order": {"agree": 1, "disagree": 0}, "mean_difference": 0.12, "mean_absolute_difference_as_percent_of_the_mean_size": 36.9, "mean_absolute_difference_in_changes_between_members_as_percent_of_their_mean_size": 0.0}, "rev-vdW-DF2 against r²SCAN+rVV10": {"on_each_member's_sign": {"agree": 2, "disagree": 0}, "on_each_pair's_order": {"agree": 1, "disagree": 0}, "mean_difference": 0.05, "mean_absolute_difference_as_percent_of_the_mean_size": 15.4, "mean_absolute_difference_in_changes_between_members_as_percent_of_their_mean_size": 0.0}, "CCSD(T) on a cluster against r²SCAN+rVV10": {"on_each_member's_sign": {"agree": 2, "disagree": 0}, "on_each_pair's_order": {"agree": 1, "disagree": 0}, "mean_difference": 0.175, "mean_absolute_difference_as_percent_of_the_mean_size": 53.8, "mean_absolute_difference_in_changes_between_members_as_percent_of_their_mean_size": 7.7}, "RPBE against r²SCAN+rVV10": {"on_each_member's_sign": {"agree": 2, "disagree": 0}, "on_each_pair's_order": {"agree": 1, "disagree": 0}, "mean_difference": 0.615, "mean_absolute_difference_as_percent_of_the_mean_size": 189.2, "mean_absolute_difference_in_changes_between_members_as_percent_of_their_mean_size": 69.2}, "ωB97M-V on a cluster against r²SCAN+rVV10": {"on_each_member's_sign": {"agree": 2, "disagree": 0}, "on_each_pair's_order": {"agree": 1, "disagree": 0}, "mean_difference": 0.1, "mean_absolute_difference_as_percent_of_the_mean_size": 30.8, "mean_absolute_difference_in_changes_between_members_as_percent_of_their_mean_size": 15.4}}}, {"quantity": "the adsorption energy, in eV", "methods_and_checks": ["Plane-wave PAW DFT on slabs in VASP 6.6.1, with no zero-point terms. A learned potential proposed the structures, r²SCAN+rVV10 converged them, and any other method is a single point on those. This sort of step missed our check against measurements. Against 4 measured apparent activation energies, of silanes with silica's OH and of water with Al–CH₃, with zero-point terms added, r²SCAN+rVV10 was off by 0.27 eV on average (31% of their mean size), and too low in 2. On the same structures the error was 0.26 eV (30%) in HSE06-D3(BJ), 0.28 eV (33%) in rev-vdW-DF2, 0.48 eV (56%) in RPBE. Of 5 differences over 0.3 eV between those cases, r²SCAN+rVV10 had the right sign in 3, and was off by 0.45 eV (55%) on average. One reference was measured in supercritical CO₂, and one is our slope through two measured rates. No barrier of a metal precursor, or on a nitride, was checked. As a rough test of energies, one molecule's ligand exchanges in r²SCAN+rVV10 released this share of a whole cycle's measured heat, which includes the film's condensation: 72% for Al₂O₃. These checks, and any counts of repeated searches, are from calculations in our DFT code, another code. On our DFT code's structures for 81 cases, VASP's barriers and energies differed from that code's by a mean 0.016 eV in r²SCAN+rVV10 (1.4% of their mean size), by 0.009 eV or less in HSE06-D3(BJ) and RPBE (under 1%), and by 0.031 eV in rev-vdW-DF2 (3%). In the 38 quickest of 64 cases that were repeated whole, r²SCAN+rVV10's values differed by a median 0.013 eV (1%). But three of those searches ended with another path or site, and had values up to fourfold, or 1.5 eV, apart. RPBE has no dispersion term, so can put a state that dispersion binds, as it does a large adsorbed molecule, far too high. The methods' agreement is therefore also counted without it. A value “on a cluster” is a hybrid's on the slab, corrected to the named method on a cluster that is cut from it, and so isn't independent of that hybrid's."], "members": [{"member": "amorphous SiO₂ with 4.1 OH per nm²", "note": "It lies at whichever site of one amorphous patch its own search chose, so a difference from another member can be that of their sites.", "r²SCAN+rVV10": -0.52, "CCSD(T) on a cluster": -0.46, "HSE06-D3(BJ)": -0.49, "rev-vdW-DF2": -0.48, "RPBE": -0.25, "ωB97M-V on a cluster": -0.48}, {"member": "α-cristobalite SiO₂(101) with 4.9 single silanols per nm²", "note": "Its own record lists a doubt.", "r²SCAN+rVV10": -0.75, "CCSD(T) on a cluster": -0.7, "HSE06-D3(BJ)": -0.73, "rev-vdW-DF2": -0.71, "RPBE": -0.34, "ωB97M-V on a cluster": -0.71}], "agreement": {"margin": 0.03, "all methods but CCSD(T) on a cluster and RPBE and ωB97M-V on a cluster": {"on_each_member's_sign": {"agree": 2, "disagree": 0}, "on_each_pair's_order": {"agree": 1, "disagree": 0}}, "all methods": {"on_each_member's_sign": {"agree": 2, "disagree": 0}, "on_each_pair's_order": {"agree": 1, "disagree": 0}}, "HSE06-D3(BJ) against r²SCAN+rVV10": {"on_each_member's_sign": {"agree": 2, "disagree": 0}, "on_each_pair's_order": {"agree": 1, "disagree": 0}, "mean_difference": 0.025, "mean_absolute_difference_as_percent_of_the_mean_size": 3.9, "mean_absolute_difference_in_changes_between_members_as_percent_of_their_mean_size": 4.3}, "rev-vdW-DF2 against r²SCAN+rVV10": {"on_each_member's_sign": {"agree": 2, "disagree": 0}, "on_each_pair's_order": {"agree": 1, "disagree": 0}, "mean_difference": 0.04, "mean_absolute_difference_as_percent_of_the_mean_size": 6.3, "mean_absolute_difference_in_changes_between_members_as_percent_of_their_mean_size": 0.0}, "CCSD(T) on a cluster against r²SCAN+rVV10": {"on_each_member's_sign": {"agree": 2, "disagree": 0}, "on_each_pair's_order": {"agree": 1, "disagree": 0}, "mean_difference": 0.055, "mean_absolute_difference_as_percent_of_the_mean_size": 8.7, "mean_absolute_difference_in_changes_between_members_as_percent_of_their_mean_size": 4.3}, "RPBE against r²SCAN+rVV10": {"on_each_member's_sign": {"agree": 2, "disagree": 0}, "on_each_pair's_order": {"agree": 1, "disagree": 0}, "mean_difference": 0.34, "mean_absolute_difference_as_percent_of_the_mean_size": 53.5, "mean_absolute_difference_in_changes_between_members_as_percent_of_their_mean_size": 60.9}, "ωB97M-V on a cluster against r²SCAN+rVV10": {"on_each_member's_sign": {"agree": 2, "disagree": 0}, "on_each_pair's_order": {"agree": 1, "disagree": 0}, "mean_difference": 0.04, "mean_absolute_difference_as_percent_of_the_mean_size": 6.3, "mean_absolute_difference_in_changes_between_members_as_percent_of_their_mean_size": 0.0}}}, {"quantity": "the reaction energy, in eV", "methods_and_checks": ["Plane-wave PAW DFT on slabs in VASP 6.6.1, with no zero-point terms. A learned potential proposed the structures, r²SCAN+rVV10 converged them, and any other method is a single point on those. This sort of step missed our check against measurements. Against 4 measured apparent activation energies, of silanes with silica's OH and of water with Al–CH₃, with zero-point terms added, r²SCAN+rVV10 was off by 0.27 eV on average (31% of their mean size), and too low in 2. On the same structures the error was 0.26 eV (30%) in HSE06-D3(BJ), 0.28 eV (33%) in rev-vdW-DF2, 0.48 eV (56%) in RPBE. Of 5 differences over 0.3 eV between those cases, r²SCAN+rVV10 had the right sign in 3, and was off by 0.45 eV (55%) on average. One reference was measured in supercritical CO₂, and one is our slope through two measured rates. No barrier of a metal precursor, or on a nitride, was checked. As a rough test of energies, one molecule's ligand exchanges in r²SCAN+rVV10 released this share of a whole cycle's measured heat, which includes the film's condensation: 72% for Al₂O₃. These checks, and any counts of repeated searches, are from calculations in our DFT code, another code. On our DFT code's structures for 81 cases, VASP's barriers and energies differed from that code's by a mean 0.016 eV in r²SCAN+rVV10 (1.4% of their mean size), by 0.009 eV or less in HSE06-D3(BJ) and RPBE (under 1%), and by 0.031 eV in rev-vdW-DF2 (3%). In the 38 quickest of 64 cases that were repeated whole, r²SCAN+rVV10's values differed by a median 0.013 eV (1%). But three of those searches ended with another path or site, and had values up to fourfold, or 1.5 eV, apart. RPBE has no dispersion term, so can put a state that dispersion binds, as it does a large adsorbed molecule, far too high. The methods' agreement is therefore also counted without it. A value “on a cluster” is a hybrid's on the slab, corrected to the named method on a cluster that is cut from it, and so isn't independent of that hybrid's."], "members": [{"member": "amorphous SiO₂ with 4.1 OH per nm²", "note": "It lies at whichever site of one amorphous patch its own search chose, so a difference from another member can be that of their sites.", "r²SCAN+rVV10": -0.19, "HSE06-D3(BJ)": -0.11, "rev-vdW-DF2": -0.17, "RPBE": -0.12}, {"member": "α-cristobalite SiO₂(101) with 4.9 single silanols per nm²", "note": "Its own record lists a doubt.", "r²SCAN+rVV10": -0.2, "CCSD(T) on a cluster": -0.18, "HSE06-D3(BJ)": -0.11, "rev-vdW-DF2": -0.15, "RPBE": -0.06, "ωB97M-V on a cluster": -0.15}], "agreement": {"margin": 0.03, "all methods but RPBE and CCSD(T) on a cluster and ωB97M-V on a cluster": {"on_each_member's_sign": {"agree": 2, "disagree": 0}, "on_each_pair's_order": {"agree": 0, "disagree": 0, "too_close_to_tell": 1}}, "all methods": {"on_each_member's_sign": {"agree": 2, "disagree": 0}, "on_each_pair's_order": {"agree": 0, "disagree": 0, "too_close_to_tell": 1}}, "HSE06-D3(BJ) against r²SCAN+rVV10": {"on_each_member's_sign": {"agree": 2, "disagree": 0}, "on_each_pair's_order": {"agree": 0, "disagree": 0, "too_close_to_tell": 1}, "mean_difference": 0.085, "mean_absolute_difference_as_percent_of_the_mean_size": 43.6, "mean_absolute_difference_in_changes_between_members_as_percent_of_their_mean_size": null}, "rev-vdW-DF2 against r²SCAN+rVV10": {"on_each_member's_sign": {"agree": 2, "disagree": 0}, "on_each_pair's_order": {"agree": 0, "disagree": 0, "too_close_to_tell": 1}, "mean_difference": 0.035, "mean_absolute_difference_as_percent_of_the_mean_size": 17.9, "mean_absolute_difference_in_changes_between_members_as_percent_of_their_mean_size": null}, "RPBE against r²SCAN+rVV10": {"on_each_member's_sign": {"agree": 2, "disagree": 0}, "on_each_pair's_order": {"agree": 0, "disagree": 0, "too_close_to_tell": 1}, "mean_difference": 0.105, "mean_absolute_difference_as_percent_of_the_mean_size": 53.8, "mean_absolute_difference_in_changes_between_members_as_percent_of_their_mean_size": null}}}]}